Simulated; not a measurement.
{"material": "amorphous Ta₃₄Hf₂₉Y₂₄Ti₁₃ oxide", "family": "amorphous high-κ oxides", "design": {"base": "Ta", "second": "Ti", "second_percent": 13, "third": "Y", "third_percent": 24, "fourth": "Hf", "fourth_percent": 29, "nitrogen": 0}, "nominal_atomic_percent": {"Hf": 9.51, "O": 67.21, "Ta": 11.15, "Ti": 4.26, "Y": 7.87}, "method": "One cell of this glass, which learned potentials quenched from the melt and DFT then relaxed. One cell's values scatter about the glass's. Springs kept the hot anions from pairing. So fast a quench leaves more disorder than a real glass has, and the composition may really crystallise or unmix. VASP then calculated the cells in r²SCAN+rVV10 at one k-point, without spin. A cell counts as relaxed if no force is over 0.15 eV/Å. A learned potential proposes how the ions follow a strain or a field, and directions in which it slides are pinned. That can leave one cell's modulus a fifth too high. The moduli are Voigt's averages, an upper bound. Neighbours are counted within 1.32 times the cation's usual distance to its three nearest anions, and their means are over the cations. The mean bond length averages each kind of bond's median. The formation energy is from the elements' crystals and molecules, whose runs had their own cutoff and k-meshes, with no correction. The electrons' responses are plain r²SCAN's. The spectrum is of independent electrons on a finer mesh, with the empty bands raised by HSE06's shift. Tauc's line is fitted where α is 30,000 to 200,000 per cm, and no gap is given where it ends well below the cells' lowest transitions. The index is at 633 nm, from ε∞ in a finite field, with that spectrum's dispersion.", "check_against_measurements": {"summary": "Against measurements on dense films and bulk glasses of oxides and oxynitrides, this method's mean error, and its root-mean-square error in a change, were: density 1% low and 5% (45 cases); Young's modulus 18% low and 21% (29 cases); index 1% high and 3% (34 cases); dielectric constant κ 3% low and 37% (76 cases); Tauc gap 13% low and 23% (31 cases, and 1 with no value). Over amorphous materials of all sorts, they were 1% high and 2% for 50 bond lengths, and 1% high and 13% for 53 coordination numbers. No formation energy or thermal conductivity was compared.", "properties": {"density": {"bar": "met", "least_change_taken_as_resolved": "12%"}, "Young's modulus": {"bar": "missed, with an error in a change of 21% (23% among films), against a bar of 11% and 64% for predicting no change", "least_change_taken_as_resolved": "26%"}, "refractive index": {"bar": "missed, with an error in a change of 4.1% among films, against a bar of 3.5% and 19% for predicting no change", "least_change_taken_as_resolved": "7%"}, "dielectric constant κ": {"bar": "missed, with an error in a change of 37% (45% among films), against a bar of 15% and 90% for predicting no change", "least_change_taken_as_resolved": "57%"}, "Tauc gap": {"bar": "missed, with an error in a change of 23%, against a bar of 9% and 39% for predicting no change", "least_change_taken_as_resolved": "26%"}, "mean bond length": {"bar": "missed, with an error in a change of 2.7% among films, against a bar of 2% and 22% for predicting no change", "least_change_taken_as_resolved": "4%"}, "mean coordination number": {"bar": "missed, with an error in a change of 13% (15% among films), against a bar of 10% and 69% for predicting no change", "least_change_taken_as_resolved": "17%"}}}, "atoms_in_the_cell": {"Hf": 10, "O": 70, "Ta": 12, "Ti": 4, "Y": 8}, "density_g_per_cm3": 7.538, "youngs_modulus_gpa": 137.596, "mean_coordination": 6.441, "mean_bond_length_angstrom": 2.127, "formation_energy_ev_per_atom": -3.473, "static_dielectric_constant": 21.348, "refractive_index": 2.134, "tauc_gap_ev": 4.404, "bulk_modulus_gpa": 113.759, "shear_modulus_gpa": 52.986, "electronic_dielectric_constant": 4.391, "hse06_gap_between_levels_at_gamma_ev": 4.494, "failures": [], "structure_from_the_learned_potential": {"cubic_cell_side_angstrom": 10.995, "positions_angstrom": {"Hf": [[2.889, 4.547, 10.416], [2.156, 10.123, 0.92], [10.6, 8.681, 7.761], [6.841, 7.789, 4.018], [9.528, 8.772, 1.387], [0.877, 0.471, 8.966], [10.39, 5.297, 6.179], [1.063, 0.356, 5.739], [6.408, 1.06, 4.08], [5.322, 0.652, 7.779]], "O": [[6.518, 3.661, 7.279], [2.568, 8.166, 0.035], [8.652, 0.952, 6.023], [1.192, 4.433, 6.648], [10.419, 9.763, 5.87], [6.119, 1.168, 6.138], [7.152, 5.497, 8.646], [9.84, 3.3, 6.854], [2.23, 3.342, 8.945], [3.38, 6.26, 9.369], [8.002, 2.127, 8.356], [8.262, 7.615, 2.603], [7.821, 5.762, 0.461], [8.346, 4.842, 5.923], [7.23, 3.856, 2.195], [4.44, 9.93, 7.0], [10.772, 0.862, 4.286], [5.464, 2.04, 9.305], [7.42, 9.728, 4.589], [2.076, 6.53, 3.861], [5.151, 6.362, 7.391], [9.363, 10.837, 0.957], [4.039, 4.729, 3.369], [6.193, 0.423, 2.149], [2.312, 1.862, 5.179], [4.926, 8.422, 9.203], [3.558, 0.566, 1.728], [10.058, 9.639, 3.215], [2.146, 5.801, 1.216], [6.933, 7.435, 9.987], [7.332, 2.533, 10.948], [10.134, 4.946, 1.618], [7.627, 8.983, 0.538], [0.796, 1.639, 7.318], [5.109, 6.708, 0.458], [8.433, 0.859, 3.392], [5.182, 4.497, 9.888], [10.158, 10.415, 8.866], [7.435, 7.28, 5.861], [1.371, 10.04, 7.491], [10.932, 7.275, 6.306], [9.713, 2.458, 1.494], [0.818, 7.845, 9.121], [5.754, 8.515, 2.324], [8.863, 7.97, 8.43], [3.457, 1.338, 7.632], [8.891, 4.199, 9.978], [10.695, 1.806, 9.881], [2.89, 7.857, 6.447], [6.81, 10.628, 9.031], [3.176, 9.083, 2.367], [9.871, 7.231, 10.867], [2.075, 9.835, 4.796], [5.105, 2.441, 3.291], [0.992, 0.632, 1.838], [3.499, 3.171, 0.776], [1.149, 3.654, 3.015], [3.874, 3.908, 6.397], [0.919, 5.328, 10.2], [0.364, 9.234, 0.498], [4.806, 10.534, 4.2], [10.586, 5.801, 4.215], [9.914, 5.669, 8.201], [6.189, 6.12, 2.793], [7.174, 2.952, 4.638], [2.409, 10.699, 10.001], [5.08, 10.246, 0.2], [5.806, 5.26, 5.179], [0.25, 7.351, 2.024], [4.721, 7.74, 4.588]], "Ta": [[5.888, 4.276, 3.555], [8.746, 6.439, 9.524], [6.81, 3.479, 9.235], [5.297, 6.44, 9.306], [8.627, 4.003, 0.964], [10.186, 0.883, 2.309], [0.954, 7.18, 0.054], [0.692, 5.388, 2.71], [2.523, 2.864, 6.951], [3.787, 9.21, 5.413], [8.062, 2.811, 6.423], [9.073, 10.619, 4.788]], "Ti": [[6.853, 5.765, 6.612], [6.813, 7.2, 1.092], [4.842, 10.15, 2.278], [6.258, 9.345, 10.167]], "Y": [[8.756, 0.738, 9.939], [2.845, 8.653, 8.672], [3.576, 5.882, 5.601], [3.861, 6.931, 2.302], [5.155, 1.658, 0.533], [0.502, 8.083, 4.327], [10.94, 3.742, 8.866], [2.876, 2.407, 2.886]]}}, "structure_relaxed_by_dft": {"cubic_cell_side_angstrom": 10.961, "positions_angstrom": {"Hf": [[2.872, 4.542, 10.389], [2.163, 10.081, 0.934], [10.554, 8.662, 7.746], [6.803, 7.69, 4.015], [9.504, 8.75, 1.379], [0.91, 0.471, 8.953], [10.376, 5.286, 6.154], [1.034, 0.364, 5.749], [6.369, 1.068, 4.079], [5.272, 0.631, 7.763]], "O": [[6.503, 3.669, 7.24], [2.587, 8.125, 0.1], [8.56, 0.941, 5.988], [1.24, 4.439, 6.578], [10.361, 9.735, 5.88], [6.044, 1.189, 6.126], [7.126, 5.478, 8.644], [9.851, 3.277, 6.795], [2.232, 3.359, 8.897], [3.344, 6.253, 9.324], [8.024, 2.152, 8.325], [8.223, 7.585, 2.58], [7.777, 5.729, 0.454], [8.337, 4.833, 5.902], [7.126, 3.8, 2.131], [4.415, 9.887, 6.96], [10.707, 0.869, 4.307], [5.461, 2.028, 9.272], [7.361, 9.649, 4.56], [2.061, 6.509, 3.84], [5.144, 6.351, 7.358], [9.372, 10.811, 0.961], [4.002, 4.736, 3.395], [6.191, 0.428, 2.154], [2.3, 1.847, 5.17], [4.918, 8.404, 9.167], [3.571, 0.552, 1.697], [10.025, 9.614, 3.219], [2.125, 5.738, 1.214], [6.915, 7.412, 9.961], [7.346, 2.507, 10.893], [10.093, 4.936, 1.622], [7.628, 8.983, 0.506], [0.788, 1.653, 7.319], [5.081, 6.678, 0.431], [8.39, 0.844, 3.387], [5.15, 4.48, 9.861], [10.144, 10.387, 8.85], [7.475, 7.284, 5.868], [1.368, 10.013, 7.467], [10.915, 7.257, 6.298], [9.675, 2.457, 1.537], [0.814, 7.836, 9.112], [5.745, 8.474, 2.294], [8.821, 7.943, 8.405], [3.404, 1.312, 7.65], [8.89, 4.191, 9.962], [10.692, 1.794, 9.891], [2.851, 7.829, 6.39], [6.795, 10.612, 8.979], [3.175, 9.065, 2.411], [9.834, 7.215, 10.85], [2.048, 9.835, 4.776], [5.054, 2.429, 3.28], [1.031, 0.635, 1.891], [3.472, 3.163, 0.783], [1.116, 3.625, 3.06], [3.927, 3.865, 6.344], [0.899, 5.311, 10.164], [0.37, 9.22, 0.49], [4.791, 10.513, 4.183], [10.524, 5.814, 4.2], [9.883, 5.64, 8.164], [6.155, 6.088, 2.732], [7.133, 2.972, 4.613], [2.429, 10.618, 9.972], [5.09, 10.227, 0.197], [5.844, 5.332, 5.12], [0.264, 7.336, 2.009], [4.707, 7.708, 4.547]], "Ta": [[5.854, 4.255, 3.535], [8.729, 6.409, 9.507], [6.791, 3.465, 9.19], [5.276, 6.416, 9.282], [8.592, 3.977, 0.957], [10.17, 0.878, 2.338], [0.958, 7.156, 0.055], [0.685, 5.364, 2.715], [2.534, 2.869, 6.91], [3.766, 9.189, 5.356], [8.055, 2.812, 6.393], [9.003, 10.551, 4.769]], "Ti": [[6.854, 5.776, 6.595], [6.784, 7.181, 1.071], [4.854, 10.113, 2.255], [6.251, 9.324, 10.115]], "Y": [[8.741, 0.727, 9.92], [2.84, 8.601, 8.611], [3.56, 5.852, 5.569], [3.83, 6.91, 2.284], [5.164, 1.693, 0.562], [0.518, 8.063, 4.333], [10.913, 3.707, 8.83], [2.824, 2.352, 2.867]]}}, "run_times": ["melt and quench on the learned potential PET-MAD-S 1.6 (with VASP's single points, to correct its pressure), 6 runs (97 to 104 atoms): 7,096 to 14,790 s each on 4 vCPUs (AMD EPYC).", "r²SCAN+rVV10 relaxation in VASP, 6 runs (97 to 104 atoms): 1,033 to 2,668 s each on 16 vCPUs (AMD EPYC).", "r²SCAN response to a field in VASP, 4 runs (97 to 104 atoms): 2,264 to 2,887 s each on 16 vCPUs (AMD EPYC).", "r²SCAN+rVV10 force constants in VASP, 4 runs (97 to 104 atoms): 624 to 2,436 s each on 16 vCPUs (AMD EPYC, Intel Xeon).", "r²SCAN+rVV10 elastic constants in VASP, 6 runs (97 to 104 atoms): 1,327 to 2,570 s each on 16 vCPUs (AMD EPYC, Intel Xeon).", "HSE06 levels in VASP, 4 runs (97 to 104 atoms): 295 to 676 s each on 16 vCPUs (AMD EPYC).", "r²SCAN optical spectrum in VASP, 4 runs (97 to 104 atoms): 547 to 1,564 s each on 16 vCPUs (AMD EPYC, Intel Xeon)."]}